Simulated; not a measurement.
{"formula": "BaSeS", "space_group": "Cmcm", "property": "refractive index and optical absorption", "method": {"name": "r²SCAN+rVV10 by independent particles, moved to HSE06's gap, without excitons, local fields, phonons or spin–orbit coupling", "program": "dft", "known_error": "In our tests on 54 crystals with direct gaps over 1.2 eV, it missed the refractive index measured below the gap by 3% on average, while Abbe numbers were about a quarter too high, and absorption near the edge was often only half the measured."}, "notes": ["Local fields would lower the index and the absorption most for light polarised perpendicular to its layers. In our tests on four layered semiconductors, that index less the one within the layers was 0.2 to 0.6 too high, so a large birefringence may be half the real one, and a small one many times too small or of the wrong sign.", "The onsets share the error of HSE06's gap. In our tests on 150 semiconductors to which it gave 1 to 4 eV, HSE06 missed the measured gap by 0.3 eV on average, and was up to about 1 eV too narrow in ionic ones.", "Coordinates of k are in the reciprocal axes of the conventional cell.", "The remaining notes are on the crystal's structure and ground state.", "The gap in r²SCAN+rVV10 is typically 20 to 30% too narrow, by our tests."], "caution": "Some of these results are doubtful; see the notes after them.", "values": {"refractive_index_at_long_wavelengths": 2.33, "electronic_permittivity": 5.43, "refractive_index_at_589_nm": 2.58, "refractive_index_at_589_nm_by_polarisation": {"along a": 2.22, "along b": 2.87, "along c": 2.61}, "birefringence_at_long_wavelengths": 0.471, "birefringence_at_589_nm": 0.648, "abbe_number": null, "onset_of_direct_absorption_at_1_per_μm_eV": 2.02, "onset_above_band_gap_eV": 0.19, "onset_of_direct_absorption_at_10_per_μm_eV": 3.38, "direct_absorption_at_589_nm_per_μm": 2.3, "efficiency_of_an_ideal_solar_cell_0.5_μm_thick_by_direct_absorption_percent": 19.0}, "structure": {"cell": {"a": 4.366, "b": 19.017, "c": 4.361}, "sites": [["Ba", "4c", 0, 0.1399, 0.25], ["Se", "4c", 0, 0.4325, 0.25], ["S", "4c", 0, 0.3127, 0.25]], "relaxed_in": "r²SCAN+rVV10", "starting_structure": "a calculated one from the Alexandria database"}, "ground_state": {"method": "r²SCAN+rVV10", "program": "dft", "energy_above_hull_meV_per_atom": 55, "magnetic_order": "none"}, "notes_on_the_results": {"notes": ["Every transition is moved up by 0.60 eV, which makes the least direct gap 2.00 eV, as in HSE06. The band gap in HSE06 is 1.84 eV, and without phonons nothing is absorbed between the two.", "The transition across r²SCAN+rVV10's least direct gap, at a point near k = (0, 0.13, 0), is weak: its Kane energy 2|p|²/m is 0.37 eV, as a mean over polarisations (0.00 along a, 0.00 along b and 1.1 along c). The first transition at that point whose mean Kane energy is 1 eV or more lies 2.72 eV higher.", "Some polarisation reaches 1 per μm at 2.00 eV, and at 3.05 eV all of them do, a spread of 1.04 eV. By axis, it is first reached at 3.05 eV along a, 2.36 eV along b and 2.00 eV along c.", "Up to 9 eV, the mean ε₂, smoothed by 0.1 eV, has peaks of 4.4 at 3.8 eV and 9.2 at 5.9 eV.", "Light of 589 nm lies above the direct gap, so the index there is the real part of a complex one, which we haven't tested and which can change fast with the wavelength. The mean index rises by 0.0468 from 656 to 486 nm, for an Abbe number of 33.7, which doesn't count, since the crystal absorbs at or near those wavelengths.", "Sunlight (AM1.5G) offers 18.7 mA/cm² above the band gap of 1.84 eV, of which a film 500 nm thick on a mirror, with no reflection at its front, absorbs 13.5 by direct transitions. With only the radiative loss of a perfect absorber with that gap, a film's efficiency would be 19.0%."]}, "run_times": {"this_property": ["HSE06 single point with band energies (6 atoms, 100 k-points, bands at 8 k-points): 15 s on 16 vCPUs (AMD EPYC).", "r²SCAN+rVV10 single point with independent-particle optics (6 atoms, 100 k-points, 75 bands, k·p interpolation between the k-points): 39 s on 4 vCPUs (AMD EPYC).", "r²SCAN+rVV10 single point with independent-particle optics (6 atoms, 100 k-points, 1 k-point for the optics, 21 empty bands): 16 s on 4 vCPUs (AMD EPYC).", "Together these used 7.7 vCPU-minutes."]}}